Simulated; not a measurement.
{"formula": "Sc3ZrSn", "space_group": "P2_1/m", "property": "electric field gradients and quadrupole couplings", "method": {"name": "r²SCAN", "program": "dft", "known_error": "In our tests on 74 crystals, none a known magnet or with a U, 83 quadrupole couplings lay typically 10% from the measured ones, but small ones can be far off, and in four salts with nearly degenerate d orbitals Fe's Mössbauer splittings were mostly 1.6 to 3 times too large."}, "notes": ["The gradients are for atoms at rest. Vzz is the tensor's principal value of largest size. A coupling is the size of eQVzz/h, for the isotope's tabulated quadrupole moment Q (Stone, IAEA, INDC(NDS)-0833, 2021). A site's number counts its element's sites in the structure's order.", "Spin–orbit coupling is left out, which can move the gradients at and beside Sn. In our tests it moved some heavy elements' by next to nothing, and Bi's in Bi₂Se₃ by over half.", "The gradients are those of the magnetic state, whose order, uneven filling of the orbitals or slight distortion can give a site a gradient or an asymmetry that the structure's symmetry forbids. Where it makes a site's atoms differ, the largest is given. An NQR line leaves out the hyperfine field of that order, which would split it."], "caution": "Some of these results are doubtful; see the notes after them.", "structure": {"cell": {"a": 5.67, "b": 5.084, "c": 8.306, "beta": 106.75}, "sites": [["Sc", "2e", 0.1404, 0.25, 0.0955], ["Sc", "2e", 0.3332, 0.25, 0.4926], ["Sc", "2e", 0.7537, 0.25, 0.2838], ["Zr", "2e", 0.5057, 0.25, 0.887], ["Sn", "2e", 0.9178, 0.25, 0.6913]], "relaxed_in": "r²SCAN", "starting_structure": "a calculated one from the Alexandria database"}, "values": {"sites": {"Sc1": {"Vzz_1e21_V_per_m2": -1.68, "asymmetry": 0.02, "Vzz_axis": "at 44° to its shortest bond (to Sc)", "isotope": "45Sc", "quadrupole_coupling_size_MHz": 8.92, "highest_NQR_line_MHz": 1.91}, "Sc2": {"Vzz_1e21_V_per_m2": -1.11, "asymmetry": 0.45, "Vzz_axis": "along its bonds to Sc and Zr", "isotope": "45Sc", "quadrupole_coupling_size_MHz": 5.9, "highest_NQR_line_MHz": 1.24}, "Sc3": {"Vzz_1e21_V_per_m2": -1.28, "asymmetry": 0.18, "Vzz_axis": "towards a neighbouring Sc", "isotope": "45Sc", "quadrupole_coupling_size_MHz": 6.82, "highest_NQR_line_MHz": 1.46}, "Zr": {"Vzz_1e21_V_per_m2": -3.91, "asymmetry": 0.09, "isotope": "91Zr", "quadrupole_coupling_size_MHz": 16.6, "highest_NQR_line_MHz": 4.98}, "Sn": {"Vzz_1e21_V_per_m2": -2.74, "asymmetry": 0.19}}}, "ground_state": {"method": "r²SCAN", "program": "dft", "energy_above_hull_meV_per_atom": 55, "magnetic_order": "antiferromagnetic", "kind_of_order_is_decided_in_this_method": false}, "notes_on_the_results": {"notes": ["At Zr and Sn, a coarser mesh of k-points may change the gradient by up to a quarter, or by 0.04 × 10²¹ V/m² where it is small.", "The remaining notes are on the crystal's structure and ground state.", "The magnetic order is undecided, since the lowest states are too close to rank with confidence. DFT often gives a metal weak moments that the real one lacks, so this one's may not be real."]}, "run_times": {"this_property": ["r²SCAN single point with electric field gradients, 2 runs (20 atoms, spin-polarised): 3.2 min (196 k-points) and 5.9 min (432 k-points) on 16 vCPUs (AMD EPYC)."]}}